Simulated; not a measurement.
{"formula": "Mg2Pd3Ga2", "space_group": "C2/m", "property": "optical response and colour of a metal", "method": {"name": "r²SCAN", "program": "dft", "known_error": "In our tests on 21 metals, its reflectance near 633 nm missed the measured one by 4 percentage points in the median, but by 19 to 28 in copper, TiN and AuAl₂, and in an earlier test by 38 in VN."}, "notes": ["The spectrum is that of independent particles, without local fields or spin–orbit coupling. The free electrons' damping isn't calculated, but taken as 0.1 eV. The transitions between bands are smeared by 0.1 eV, and their lifetimes, which would smooth peaks and dips, are left out.", "A reflectance is a flat surface's at normal incidence, and the colour is that of its mirror reflection in daylight. They and ε are means over polarisations. The film is free-standing and has that mean ε, and the sunlight is AM1.5G. The sphere is far smaller than the wavelength, and a value for a range is a mean over photon energy.", "The lowest plasmon is taken as the first energy at which ε₁ rises through zero with an ε₂ under 2, or under 5 if that zero is sharp. The strongest peak of energy loss can lie far higher. Over 8 eV ε₁ often grazes zero, so the plasmon can be many eV wide, and another zero could have counted. Its energy hasn't been tested against measurement."], "structure": {"cell": {"a": 7.632, "b": 4.398, "c": 7.28, "beta": 110.15}, "sites": [["Mg", "4i", 0.3813, 0, 0.146], ["Pd", "2a", 0, 0, 0], ["Pd", "4i", 0.2492, 0, 0.7433], ["Ga", "4i", 0.1245, 0, 0.3789]], "relaxed_in": "r²SCAN", "starting_structure": "a calculated one from the Alexandria database"}, "values": {"unscreened_plasma_energy_of_free_electrons_eV": 5.92, "least_unscreened_plasma_energy_over_polarisations_eV": 5.73, "polarisation_of_plasmon_and_onset": "none, as they are those of the mean ε", "lowest_plasmon_eV": 13.32, "interband_onset_eV": null, "reflectance_percent": {"450 nm": 52, "550 nm": 63, "633 nm": 72, "650 nm": 72}, "permittivity_at_633_nm": {"ε1": -14, "ε2": 13}, "interband_ε2": {"0.5 eV": 40, "0.75 eV": 29, "1 eV": 43, "1.25 eV": 31, "1.5 eV": 23, "2 eV": 12, "3 eV": 8.0, "5 eV": 6.7}, "plasmonic_quality_−ε1/ε2_at_633_nm": 1.0, "colour_CIELAB": {"L*": 84, "a*": 3, "b*": 11, "C*": 11}, "sunlight_absorbed_by_an_opaque_piece_percent": 31, "daylight_through_a_10_nm_film_percent": 36, "width_of_hyperbolic_range_eV": 0.0, "absorption_of_a_small_sphere_in_water_um2_per_um3": {"400 to 700 nm": 25, "700 to 1350 nm": 3.9}, "mean_interband_ε2_from_800_to_2500_nm": 32}, "ground_state": {"method": "r²SCAN", "program": "dft", "energy_above_hull_meV_per_atom": 21, "magnetic_order": "none"}, "notes_on_the_results": {"notes": ["The free electrons' plasma energy is 5.92 eV (6.0 at 4° from a, 6.0 along b and 5.7 nearly perpendicular to the ab plane). The mean ε₁ first rises through zero at 4.16 eV, but with an ε₂ of 5.4 that is too damped to count as a plasmon. The lowest zero that is sharp, or has little loss, is the plasmon at 13.32 eV.", "Up to 8 eV, the mean ε₂ of the transitions between bands has local peaks of 44 at 1.0 eV and 6.9 at 4.9 eV. It is already over 1 at 0.3 eV, the lowest energy that is looked at, so no onset is given. A clear window, in which it stays under 1 just above the plasmon, is looked for only where the plasmon lies under 5 eV.", "Between 0.5 and 5 eV, a small sphere of it in water absorbs with its most prominent peak at 3.72 eV, where its cross-section for each volume is 70 μm² per μm³ and ε is −1.5 + 4.6i for the polarisation that absorbs most. The sphere's plasmon needs ε₁ near −3.5 and a small ε₂.", "From 3.93 eV to 4.93 eV, ε₁ is negative for one polarisation and positive for another. But to count as hyperbolic it has to be larger in size than ε₂ in both, and no such range is 0.05 eV wide. Within that stretch it comes nearest at 4.52 eV, where ε is −1.6 + 5.9i perpendicular to the ab plane and 1.3 + 6.0i along b.", "The remaining notes are on the crystal's structure and ground state.", "The crystal's structure is within 0.1 Å of space group R-3m."]}, "run_times": {"this_property": ["r²SCAN single point with independent-particle optics (7 atoms, 500 k-points, 101 bands, k·p interpolation between the k-points): 86 s on 4 vCPUs (AMD EPYC)."]}}